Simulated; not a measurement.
{"formula": "ZnSnVF6", "space_group": "P-31c", "property": "band gap", "method": {"name": "HSE06, without phonons or spin–orbit coupling, but for the values that name the coupling", "program": "dft", "known_error": "In our tests on 44 magnetic insulators of 3d metals, HSE06 missed the measured gap, mostly an edge of absorption, by 0.7 eV on average, and was usually too wide."}, "notes": ["The least direct gap is taken within one spin.", "HSE06's band edges were sought on its k-mesh, at points where the ground state's bands lie at or near their edges, and where its own levels pointed to a narrower gap. So a place that symmetry doesn't fix is usually taken from those bands, and is only rough.", "Excitations within a partly filled d shell can absorb light far below this gap.", "That is with the moments along c, and is only an estimate, since a magnet's band edges may be other states in the two methods.", "Coordinates of k are in the reciprocal axes of the conventional cell.", "The remaining notes are on the crystal's structure and ground state.", "r²SCAN+U can choose the wrong magnetic order, or give one to a crystal that really has none."], "caution": "The crystal's structure or ground state is in some doubt; see the notes after the results.", "structure": {"cell": {"a": 5.416, "c": 10.153}, "sites": [["Zn", "2c", "1/3", "2/3", 0.25], ["Sn", "2b", 0, 0, 0], ["V", "2d", "2/3", "1/3", 0.25], ["F", "12i", 0.0072, 0.362, 0.1414]], "relaxed_in": "r²SCAN+U (U = 1 eV on V)", "starting_structure": "a calculated one from the Alexandria database"}, "values": {"band_gap_eV": 2.7, "gap_type": "indirect", "valence_top_at": "near k = (0.66, −0.33, 0.31)", "conduction_bottom_at": "Γ", "least_direct_gap_eV": 2.78, "least_direct_gap_at": "Γ", "band_gap_with_spin_orbit_eV": 2.67, "sizes_of_the_largest_moments_within_atomic_spheres_μB": {"V": 2.29}}, "ground_state": {"method": "r²SCAN+U", "program": "dft", "energy_above_hull_meV_per_atom": 76, "band_gap_eV": 1.76, "band_gap_with_spin_orbit_eV": 1.73, "magnetic_order": "ferromagnetic", "kind_of_order_is_decided_in_this_method": false}, "notes_on_the_results": {"notes": ["Both edges belong to the majority spin.", "The gap with spin–orbit coupling is HSE06's, less the 0.03 eV that the coupling takes from the gap in r²SCAN+U on this structure.", "The remaining notes are on the crystal's structure and ground state.", "The magnetic order is undecided, since the lowest states are too close to rank with confidence.", "The gap depends on the order: in r²SCAN+U and on the same k-points, another state, with opposed spins and no net moment, has a gap that is 0.11 eV wider."]}, "run_times": {"this_property": ["HSE06 single point with band energies (18 atoms, 32 k-points, bands at 1 k-point, spin-polarised): 46 s on 16 vCPUs (AMD EPYC)."]}}